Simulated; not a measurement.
{"formula": "Cs2U2W2O13", "space_group": "P-1", "property": "electric field gradients and quadrupole couplings", "method": {"name": "r²SCAN", "program": "dft", "known_error": "In our tests on 74 crystals, 83 quadrupole couplings of various elements lay typically 10% from the measured ones, and within 25% four times in five, though small ones can be far off."}, "notes": ["The gradients are for atoms at rest. Vzz is the tensor's principal value of largest size. A coupling is the size of eQVzz/h, for the isotope's tabulated quadrupole moment Q (Stone, IAEA, INDC(NDS)-0833, 2021). A site's number counts its element's sites in the structure's order. The gradients are calculated with harder PAW data than usual, which can change the gradients at elements other than U by about a tenth.", "Spin–orbit coupling is left out, which can move the gradients at and beside U and W. In our tests it moved some heavy elements' by next to nothing, and Bi's in Bi₂Se₃ by over half.", "The remaining notes are on the crystal's structure and ground state.", "Where empty 5f levels set the gap, that in r²SCAN can be far narrower than a hybrid functional's, and we haven't tested it against measurement.", "With spin–orbit coupling a gap in r²SCAN is usually too narrow, so it needn't be nearer the real one than the gap without."], "caution": "Some of these results are doubtful; see the notes after them.", "structure": {"cell": {"a": 7.773, "b": 9.614, "c": 10.308, "alpha": 90.79, "beta": 94.33, "gamma": 109}, "sites": [["Cs", "2i", 0.0831, 0.377, 0.3187], ["Cs", "2i", 0.0922, 0.876, 0.1433], ["U", "2i", 0.4904, 0.6864, 0.9281], ["U", "2i", 0.502, 0.8142, 0.5741], ["W", "2i", 0.355, 0.4009, 0.7042], ["W", "2i", 0.3643, 0.0309, 0.7856], ["O", "2i", 0.1322, 0.3972, 0.666], ["O", "2i", 0.1503, 0.9229, 0.8286], ["O", "2i", 0.246, 0.62, 0.9277], ["O", "2i", 0.2605, 0.7399, 0.5303], ["O", "2i", 0.2563, 0.1161, 0.3814], ["O", "2i", 0.2641, 0.2411, 0.0727], ["O", "2i", 0.2859, 0.1951, 0.7454], ["O", "2i", 0.4456, 0.0438, 0.6143], ["O", "2i", 0.4674, 0.8731, 0.7915], ["O", "2i", 0.4609, 0.4324, 0.8807], ["O", "2i", 0.4612, 0.3629, 0.5655], ["O", "2i", 0.4724, 0.6097, 0.7048], ["O", "2i", 0.4858, 0.8668, 0.0791]], "relaxed_in": "r²SCAN", "starting_structure": "a measured one from the Crystallography Open Database"}, "values": {"sites": {"Cs1": {"Vzz_1e21_V_per_m2": -6.1, "asymmetry": 0.61, "isotope": "133Cs", "quadrupole_coupling_size_MHz": 0.506, "highest_NQR_line_MHz": 0.104}, "Cs2": {"Vzz_1e21_V_per_m2": -5.61, "asymmetry": 0.96, "isotope": "133Cs", "quadrupole_coupling_size_MHz": 0.465, "highest_NQR_line_MHz": 0.09}, "U1": {"Vzz_1e21_V_per_m2": 91.8, "asymmetry": 0.09, "Vzz_axis": "towards a neighbouring O"}, "U2": {"Vzz_1e21_V_per_m2": 92.5, "asymmetry": 0.04, "Vzz_axis": "towards a neighbouring O"}, "W1": {"Vzz_1e21_V_per_m2": 13.8, "asymmetry": 0.89}, "W2": {"Vzz_1e21_V_per_m2": 16.8, "asymmetry": 0.61}, "O1": {"Vzz_1e21_V_per_m2": 1.14, "asymmetry": 0.79, "isotope": "17O", "quadrupole_coupling_size_MHz": 0.706, "highest_NQR_line_MHz": 0.193}, "O2": {"Vzz_1e21_V_per_m2": -1.03, "asymmetry": 0.38, "isotope": "17O", "quadrupole_coupling_size_MHz": 0.636, "highest_NQR_line_MHz": 0.186}, "O3": {"Vzz_1e21_V_per_m2": 0.88, "asymmetry": 0.64, "isotope": "17O", "quadrupole_coupling_size_MHz": 0.544, "highest_NQR_line_MHz": 0.153}, "O4": {"Vzz_1e21_V_per_m2": 0.78, "asymmetry": 0.55, "isotope": "17O", "quadrupole_coupling_size_MHz": 0.482, "highest_NQR_line_MHz": 0.137}, "O5": {"Vzz_1e21_V_per_m2": 0.87, "asymmetry": 0.52, "isotope": "17O", "quadrupole_coupling_size_MHz": 0.536, "highest_NQR_line_MHz": 0.153}, "O6": {"Vzz_1e21_V_per_m2": 0.94, "asymmetry": 0.48, "isotope": "17O", "quadrupole_coupling_size_MHz": 0.582, "highest_NQR_line_MHz": 0.168}, "O7": {"Vzz_1e21_V_per_m2": 4.03, "asymmetry": 0.26, "isotope": "17O", "quadrupole_coupling_size_MHz": 2.49, "highest_NQR_line_MHz": 0.739}, "O8": {"Vzz_1e21_V_per_m2": 4.14, "asymmetry": 0.78, "isotope": "17O", "quadrupole_coupling_size_MHz": 2.57, "highest_NQR_line_MHz": 0.703}, "O9": {"Vzz_1e21_V_per_m2": -3.45, "asymmetry": 0.46, "isotope": "17O", "quadrupole_coupling_size_MHz": 2.14, "highest_NQR_line_MHz": 0.617}, "O10": {"Vzz_1e21_V_per_m2": 4.04, "asymmetry": 0.8, "isotope": "17O", "quadrupole_coupling_size_MHz": 2.5, "highest_NQR_line_MHz": 0.684}, "O11": {"Vzz_1e21_V_per_m2": 2.61, "asymmetry": 0.87, "isotope": "17O", "quadrupole_coupling_size_MHz": 1.62, "highest_NQR_line_MHz": 0.437}, "O12": {"Vzz_1e21_V_per_m2": -3.51, "asymmetry": 0.52, "isotope": "17O", "quadrupole_coupling_size_MHz": 2.17, "highest_NQR_line_MHz": 0.622}, "O13": {"Vzz_1e21_V_per_m2": 2.75, "asymmetry": 0.48, "isotope": "17O", "quadrupole_coupling_size_MHz": 1.7, "highest_NQR_line_MHz": 0.49}}}, "ground_state": {"method": "r²SCAN", "program": "dft", "energy_above_hull_meV_per_atom": 0, "magnetic_order": "none"}, "notes_on_the_results": {"notes": ["Where the asymmetry is near 1, Vzz's sign and axis say little.", "The remaining notes are on the crystal's structure and ground state.", "The ground state's band edges weren't searched for again with spin–orbit coupling, so its gap with that may be too wide."]}, "run_times": {"this_property": ["r²SCAN single point with electric field gradients (38 atoms, 60 k-points, 800 eV cutoff): 3.5 min on 16 vCPUs (AMD EPYC)."]}}